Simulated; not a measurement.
{"title": "Self-diffusion of Si in TiSi₂, by Si vacancies", "series": ["Guests in TiSi₂, on the Si site"], "method": "Plane-wave PAW DFT in our DFT code, in a neutral periodic cell of the ideal crystal, of fixed size, at 0 K, with no zero-point energy or spin–orbit coupling. The learned potential PET-OMat-S 1.0 proposed starting structures, and gives none of the values. r²SCAN relaxed them with quicker settings: a 2×2×2 k-mesh, a smearing of 0.2 eV, coarser grids, larger cores for a host's late metals, and plane waves that fade out around 390 eV. r²SCAN's energies are single points at those structures, on a 6×6×5 mesh (interpolated from a coarser one) with that cutoff at 390 eV and a search for lower electronic and magnetic states, and are extrapolated from a smearing of 0.1 eV to none. PBEsol, RPBE and optB86b-vdW gave single points on the coarse mesh, with spin only where r²SCAN has moments and with those structures stretched to each one's own lattice, and take r²SCAN's correction for the mesh.", "search": "The potential found 32 forms and tried 72 paths between them. r²SCAN then made 18 relaxations, screened the saddles that could matter by single points, and made 8 climbing-image elastic bands, from bent starts. No saddle's vibrations were calculated. The search allows one vacancy, within 5.5 Å of the guest, and at most one host atom on a wrong site, so it leaves out clusters of vacancies. This is diffusion through the perfect lattice, while in a real film grain boundaries are often much faster.", "definitions": "The guest is one marked atom of the host's. The migration barrier is the highest saddle of the lowest path found on which the guest can travel without end, over the defect's lowest form. The activation energy also has the cost of making the vacancy. A removed host atom goes to a reservoir at either of two limits. Each is where the host meets that pure element (hexagonal close-packed Ti; diamond-cubic Si) or, if that comes first, where the other element's vacancies cost nothing. Each method has its own limits, which are named as in r²SCAN. These are outer bounds, which ignore antisites, the host's other compounds and any that the guest would form. A relaxation volume is by how much the defect would swell the crystal at a fixed shape (which the bulk modulus also assumes), and directions are on the conventional cell's three axes.", "known_errors": "Against measurements, the main method's activation energies with equilibrium vacancies, taken at a pure element's chemical potential or midway between the two and not at these records' narrower limits, were 51% off on average (2.25 eV, and at worst 101% too high, for Mo in MoSi₂) for 10 cases in TiC, ZrC, NbC, NiAl, MoSi₂, TiSi₂, CoSi₂ and TiN, and 9 were too high. That misses our mark for the values. The other functionals erred alike. The cell's size and the search's limits explain a part. The rest, which wasn't tested, is probably that real samples are off stoichiometry, and diffuse by clusters of defects or along boundaries. So diffusion in a real film may be many decades faster. The barrier wasn't checked apart from the other terms. In tests, a final mesh 1.6 times as dense moved 9 barriers by 0.01 eV on average (0.4% of their size, and 0.03 eV at most), and 21 vacancies' formation energies by 0.03 eV on average (1.4% of their size, and 0.13 eV at most). Cells of twice the size moved 14 barriers by 0.09 eV on average (3.0% of their size, and 0.39 eV at most), and 12 vacancies' formation energies by 0.07 eV on average (2.3% of their size, and 0.29 eV at most). VASP in our DFT code's place moved 7 barriers by 0.01 eV on average (0.3% of their size, and 0.02 eV at most), and 4 vacancies' formation energies by 0.01 eV on average (0.3% of their size, and 0.02 eV at most). The search can miss a lower path or form. Of 53 routes that a test searched again, twice as hard and with other potentials, 4 ended with a saddle or a resting form over 0.1 eV lower, and 2 with one that much higher, by up to 23% of the barrier. ", "host": {"name": "TiSi₂", "structure": "the C54 phase", "space_group": "Fddd (70)", "r²SCAN lattice constants, Å": [4.779, 8.227, 8.523], "r²SCAN bulk modulus, GPa": 151, "supercell": "96 sites, at least 11.85 Å from their images", "formation energy, eV per atom": {"r²SCAN": -0.53, "PBEsol": -0.67, "RPBE": -0.52, "optB86b-vdW": -0.55}, "r²SCAN mean Bader charges, e": {"Ti": 1.25, "Si": -0.62}, "r²SCAN chemical potentials, in eV from the pure elements'": {"Ti-rich": {"Ti": 0.0, "Si": -0.79}, "Si-rich": {"Ti": -1.59, "Si": 0.0}}}, "values": {"migration barrier, eV": {"r²SCAN": 0.41, "PBEsol": 0.52, "RPBE": 0.43, "optB86b-vdW": 0.39}, "vacancy's formation energy, eV": {"against pure Si": {"r²SCAN": 2.46, "PBEsol": 2.91, "RPBE": 2.34, "optB86b-vdW": 2.54}, "Ti-rich": {"r²SCAN": 1.67, "PBEsol": 1.91, "RPBE": 1.56, "optB86b-vdW": 1.72}, "Si-rich": {"r²SCAN": 2.46, "PBEsol": 2.91, "RPBE": 2.34, "optB86b-vdW": 2.54}}, "activation energy with equilibrium vacancies, eV": {"Ti-rich": {"r²SCAN": 2.08, "PBEsol": 2.43, "RPBE": 2.0, "optB86b-vdW": 2.1}, "Si-rich": {"r²SCAN": 2.87, "PBEsol": 3.43, "RPBE": 2.77, "optB86b-vdW": 2.93}}, "directions": "That barrier is for travel within the (0 0 1) plane or any equivalent. A vacancy that goes further than 5.5 Å from the guest wasn't tried, and might open more directions at that barrier.", "migration barrier in all three dimensions (an upper bound), eV": {"r²SCAN": 0.75, "PBEsol": 0.75, "RPBE": 0.68, "optB86b-vdW": 0.67}, "agreement": "r²SCAN, PBEsol, RPBE and optB86b-vdW put the migration barrier from 0.39 to 0.52 eV, a spread of 32% of r²SCAN's value."}, "rates": {"about": "Each is log₁₀ of a rate in s⁻¹, as ν exp(−E/kT) with that functional's energy. ν is 3.1 THz, the frequency in a sine-shaped well of the limiting hop's r²SCAN height, length and mass. That leaves out the entropy and the number of equivalent hops, which can add two or more decades, and an error of 0.1 eV is 0.75 decades at 400 °C.", "one vacancy's passages over the highest saddle": {"100 °C": {"r²SCAN": 7.0, "PBEsol": 5.4, "RPBE": 6.6, "optB86b-vdW": 7.3}, "400 °C": {"r²SCAN": 9.4, "PBEsol": 8.6, "RPBE": 9.2, "optB86b-vdW": 9.6}, "800 °C": {"r²SCAN": 10.6, "PBEsol": 10.0, "RPBE": 10.5, "optB86b-vdW": 10.7}}}, "the lowest form, in r²SCAN": {"form": "The guest is on a site of Si, 0.01 Å from its centre. Empty site: Si (4.8 Å from the guest).", "guest's nearest atoms' distances, Å": {"Si": [2.51, 2.52, 2.71, 2.78, 2.8, 3.18, 3.19, 3.2, 3.21], "Ti": [2.55, 2.55, 2.73, 2.73, 2.78]}, "guest's Bader charge, e": -0.62, "guest's Bader volume, Å³": 16.1, "guest's moment, μB": 0.0, "relaxation volume, Å³": -0.2, "atoms around the guest (x y z from it, Å)": "Si -1.19 0.61 2.13; Si 1.19 0.61 -2.13; Ti 1.19 -0.73 2.13; Ti -1.20 -0.73 -2.13; Si 0.06 2.71 0.02; Ti 2.39 1.32 0.00; Ti -2.38 1.34 0.00; Si -2.38 -1.43 0.00; Ti 0.00 -2.78 0.00; Si 2.39 -1.46 0.00; Si -1.18 2.05 -2.12; Si 1.19 -2.06 -2.13; Si -1.19 -2.06 2.13; Si 1.21 2.08 2.12"}, "the highest saddle, in r²SCAN": {"on a hop in which": "the guest moves 2.65 Å", "guest's nearest atoms' distances, Å": {"Si": [2.3, 2.38], "Ti": [2.5, 2.52, 2.53, 2.75]}, "guest's Bader charge, e": -0.75, "guest's Bader volume, Å³": 19.6, "guest's moment, μB": 0.0, "relaxation volume, Å³": 3.0, "atoms around the guest (x y z from it, Å)": "Si 0.28 1.39 -1.81; Si 0.21 -1.58 -1.78; Ti -1.01 -2.25 0.41; Ti 0.25 -0.12 2.51; Ti 1.47 2.02 0.41; Ti -2.14 -0.09 -1.72; Ti 2.59 -0.12 -1.70; Si -3.30 -0.79 0.41; Si -0.95 3.27 0.41"}, "path": {"about": "Energies here are r²SCAN's with the quicker settings, over form A, which is the lowest with the final ones. These hops can be repeated without end, and each round advances the guest by 2.39 Å along [1 0 0] on average.", "forms": {"A": {"energy, eV": 0.0, "form": "The guest is on a site of Si, 0.01 Å from its centre. Empty site: Si (4.8 Å from the guest)."}, "B": {"energy, eV": 0.0, "form": "The guest is on a site of Si, 0.07 Å from its centre. Empty site: Si (2.6 Å from the guest)."}, "C": {"energy, eV": 0.0, "form": "The guest is on a site of Si, 0.02 Å from its centre. Empty site: Si (5.5 Å from the guest)."}, "D": {"energy, eV": 0.0, "form": "The guest is on a site of Si, 0.0 Å from its centre. Empty site: Si (4.8 Å from the guest)."}, "E": {"energy, eV": 0.0, "form": "The guest is on a site of Si, 0.07 Å from its centre. Empty site: Si (2.7 Å from the guest)."}}, "hops": [{"from": "A", "to": "B", "in which": "an atom of Si moves 2.65 Å", "top, eV": 0.38}, {"from": "B", "to": "A", "in which": "an atom of Si moves 2.65 Å", "top, eV": 0.38}, {"from": "A", "to": "C", "in which": "an atom of Si moves 2.64 Å", "top, eV": 0.38}, {"from": "C", "to": "D", "in which": "an atom of Si moves 2.54 Å", "top, eV": 0.24}, {"from": "D", "to": "E", "in which": "an atom of Si moves 2.65 Å", "top, eV": 0.38}, {"from": "E", "to": "E", "in which": "the guest moves 2.65 Å", "top, eV": 0.38}, {"from": "E", "to": "D", "in which": "an atom of Si moves 2.65 Å", "top, eV": 0.38}, {"from": "D", "to": "C", "in which": "an atom of Si moves 2.54 Å", "top, eV": 0.24}, {"from": "C", "to": "A", "in which": "an atom of Si moves 2.64 Å", "top, eV": 0.38}]}, "run_times": ["r²SCAN relaxation of the perfect supercell, in our DFT code (96 atoms): 31 s on 16 vCPUs (AMD EPYC).", "r²SCAN single points at the full cutoff, on the fine mesh with a search for lower electronic states, and on the coarse mesh, in our DFT code, 8 runs (95 to 96 atoms): 337 to 495 s each on 16 vCPUs (AMD EPYC).", "single points in PBEsol, RPBE, optB86b-vdW, in our DFT code, 3 runs (95 to 96 atoms): 45 to 574 s each on 8 vCPUs (AMD EPYC).", "relaxations of a reference crystal or molecule in each functional, in our DFT code, 6 runs (2 to 8 atoms): 5 to 85 s each on 8 vCPUs (AMD EPYC).", "a search for forms and paths with the learned potential PET-OMat-S 1.0, which only proposes structures (95 atoms): 279 s on 8 vCPUs (Intel Xeon).", "a stretch of the search for the lowest path, which is many r²SCAN relaxations and elastic bands, in our DFT code (95 atoms): 1,957 s on 16 vCPUs (AMD EPYC).", "a search for single sites' forms with the learned potential PET-OMat-S 1.0, which only proposes structures (95 atoms): 204 s on 4 vCPUs (AMD EPYC).", "r²SCAN relaxations of one site, in our DFT code (95 atoms): 213 s on 8 vCPUs (AMD EPYC)."]}